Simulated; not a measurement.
{"series": "A free film of polar orthorhombic (Pca2₁) HfO2 with (111) faces, 5 layers of cations thick, at +3% biaxial strain", "what_changes": "what cancels the polarisation's bound charge", "about": "These values are gathered from the members' own records, and the series may have further members that aren't given here. A pair of members is compared in the methods that have both. The methods disagree on it if two put it in opposite orders, each by more than any stated margin, and it's otherwise too close to tell if one is within that margin. Signs are counted likewise. A percentage is null where the mean size is within the margin. Agreement between methods doesn't show that they're right.", "quantities": [{"quantity": "the film's gap, in eV", "methods_and_checks": [{"for": ["nothing"], "about": "Single points, in VASP unless another code is named, on r²SCAN+rVV10 structures that the learned potential PET-MAD searched, at 0 K with static nuclei. One-shot HSE06 is HSE06's energy and levels on r²SCAN+rVV10's orbitals, without self-consistency. The crystals' ionisation energies in HSE06, one-shot or self-consistent, against 9 from photoemission on oxides and GaN: 7% off on average (our mark is 10%), and 3 are too large in size; the changes between them are 71% off (mark 50%), and 24 of 27 go the right way. This missed our marks. A search with twice the effort, from another seed, found a lower form, by over 0.02 J/m², in 0 of 40 bare films that keep their phase. The largest gain was 0.00 J/m², or 0% of their mean surface energy. The records give the forms so found, but a film with no such start may have missed as much. One-shot gaps are wider than self-consistent ones by 10% in TiO2, 32% in CeO2, and within 5% of them in our other compounds that had both."}, {"for": ["1 × (OH⁻ added on the polarisation's positive face and H⁺ added on its negative one)"], "about": "Single points, in VASP unless another code is named, on r²SCAN+rVV10 structures that the learned potential PET-MAD searched, at 0 K with static nuclei. One-shot HSE06 is HSE06's energy and levels on r²SCAN+rVV10's orbitals, without self-consistency. The crystals' ionisation energies in HSE06, one-shot or self-consistent, against 9 from photoemission on oxides and GaN: 7% off on average (our mark is 10%), and 3 are too large in size; the changes between them are 71% off (mark 50%), and 24 of 27 go the right way. This missed our marks. A search with twice the effort, from another seed, found a lower form, by over 0.02 J/m², in 3 of 34 films with an ending or moved ions that keep their phase. The largest gain was 0.09 J/m², or 8% of their mean surface energy. The records give the forms so found, but a film with no such start may have missed as much. With hydrogen on the faces, the levels depend on which of several nearly tied arrangements is lowest. In 33 of our first 94 watered films with several forms, those within 0.1 eV of each other differed by over 0.5 eV in the vacuum's step, and by up to 1.9 eV, or 30% of an ionisation energy. One-shot gaps are wider than self-consistent ones by 10% in TiO2, 32% in CeO2, and within 5% of them in our other compounds that had both."}], "members": [{"member": "nothing", "note": "Its faces have over 11 μC/cm² of uncancelled charge.", "r²SCAN+rVV10": 3.69, "one-shot HSE06": 4.89}, {"member": "1 × (OH⁻ added on the polarisation's positive face and H⁺ added on its negative one)", "r²SCAN+rVV10": 4.55, "one-shot HSE06": 5.7}], "agreement": {"margin": 0.05, "one-shot HSE06 against r²SCAN+rVV10": {"on_each_member's_sign": {"agree": 2, "disagree": 0}, "on_each_pair's_order": {"agree": 1, "disagree": 0}, "mean_difference": 1.18, "mean_absolute_difference_as_percent_of_the_mean_size": 28.5, "mean_absolute_difference_in_changes_between_members_as_percent_of_their_mean_size": 5.8}}}, {"quantity": "the vacuum's level beside the polarisation's negative face, over that beside its positive one, in eV", "methods_and_checks": [{"for": ["nothing"], "about": "Single points, in VASP unless another code is named, on r²SCAN+rVV10 structures that the learned potential PET-MAD searched, at 0 K with static nuclei. One-shot HSE06 is HSE06's energy and levels on r²SCAN+rVV10's orbitals, without self-consistency. It hasn't been checked against measurements. A search with twice the effort, from another seed, found a lower form, by over 0.02 J/m², in 0 of 40 bare films that keep their phase. The largest gain was 0.00 J/m², or 0% of their mean surface energy. The records give the forms so found, but a film with no such start may have missed as much."}, {"for": ["1 × (OH⁻ added on the polarisation's positive face and H⁺ added on its negative one)"], "about": "Single points, in VASP unless another code is named, on r²SCAN+rVV10 structures that the learned potential PET-MAD searched, at 0 K with static nuclei. One-shot HSE06 is HSE06's energy and levels on r²SCAN+rVV10's orbitals, without self-consistency. It hasn't been checked against measurements. A search with twice the effort, from another seed, found a lower form, by over 0.02 J/m², in 3 of 34 films with an ending or moved ions that keep their phase. The largest gain was 0.09 J/m², or 8% of their mean surface energy. The records give the forms so found, but a film with no such start may have missed as much. With hydrogen on the faces, the levels depend on which of several nearly tied arrangements is lowest. In 33 of our first 94 watered films with several forms, those within 0.1 eV of each other differed by over 0.5 eV in the vacuum's step, and by up to 1.9 eV, or 30% of an ionisation energy."}], "members": [{"member": "nothing", "note": "Its faces have over 11 μC/cm² of uncancelled charge.", "r²SCAN+rVV10": 0.81, "r²SCAN": 0.81, "PBEsol": 0.73, "LDA": 0.73}, {"member": "1 × (OH⁻ added on the polarisation's positive face and H⁺ added on its negative one)", "r²SCAN+rVV10": -0.87, "r²SCAN": -0.88, "PBEsol": -0.8, "LDA": -0.78}], "agreement": {"margin": 0.05, "all methods": {"on_each_member's_sign": {"agree": 2, "disagree": 0}, "on_each_pair's_order": {"agree": 1, "disagree": 0}}, "r²SCAN against r²SCAN+rVV10": {"on_each_member's_sign": {"agree": 2, "disagree": 0}, "on_each_pair's_order": {"agree": 1, "disagree": 0}, "mean_difference": -0.005, "mean_absolute_difference_as_percent_of_the_mean_size": 0.6, "mean_absolute_difference_in_changes_between_members_as_percent_of_their_mean_size": 0.6}, "PBEsol against r²SCAN+rVV10": {"on_each_member's_sign": {"agree": 2, "disagree": 0}, "on_each_pair's_order": {"agree": 1, "disagree": 0}, "mean_difference": -0.005, "mean_absolute_difference_as_percent_of_the_mean_size": 8.9, "mean_absolute_difference_in_changes_between_members_as_percent_of_their_mean_size": 8.9}, "LDA against r²SCAN+rVV10": {"on_each_member's_sign": {"agree": 2, "disagree": 0}, "on_each_pair's_order": {"agree": 1, "disagree": 0}, "mean_difference": 0.005, "mean_absolute_difference_as_percent_of_the_mean_size": 10.1, "mean_absolute_difference_in_changes_between_members_as_percent_of_their_mean_size": 10.1}}}, {"quantity": "the polar shift in the film's middle, as a percentage of the crystal's", "methods_and_checks": [{"for": ["nothing"], "about": "Single points, in VASP unless another code is named, on r²SCAN+rVV10 structures that the learned potential PET-MAD searched, at 0 K with static nuclei. One-shot HSE06 is HSE06's energy and levels on r²SCAN+rVV10's orbitals, without self-consistency. It hasn't been checked against measurements. A search with twice the effort, from another seed, found a lower form, by over 0.02 J/m², in 0 of 40 bare films that keep their phase. The largest gain was 0.00 J/m², or 0% of their mean surface energy. The records give the forms so found, but a film with no such start may have missed as much."}, {"for": ["1 × (OH⁻ added on the polarisation's positive face and H⁺ added on its negative one)"], "about": "Single points, in VASP unless another code is named, on r²SCAN+rVV10 structures that the learned potential PET-MAD searched, at 0 K with static nuclei. One-shot HSE06 is HSE06's energy and levels on r²SCAN+rVV10's orbitals, without self-consistency. It hasn't been checked against measurements. A search with twice the effort, from another seed, found a lower form, by over 0.02 J/m², in 3 of 34 films with an ending or moved ions that keep their phase. The largest gain was 0.09 J/m², or 8% of their mean surface energy. The records give the forms so found, but a film with no such start may have missed as much. With hydrogen on the faces, the levels depend on which of several nearly tied arrangements is lowest. In 33 of our first 94 watered films with several forms, those within 0.1 eV of each other differed by over 0.5 eV in the vacuum's step, and by up to 1.9 eV, or 30% of an ionisation energy."}], "members": [{"member": "nothing", "note": "Its faces have over 11 μC/cm² of uncancelled charge.", "r²SCAN+rVV10": 67.0}, {"member": "1 × (OH⁻ added on the polarisation's positive face and H⁺ added on its negative one)", "r²SCAN+rVV10": 108.0}]}]}